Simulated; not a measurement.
{"formula": "C13H13F3O3S", "space_group": "Cc", "property": "spin–orbit splittings at the band edges", "method": {"name": "r²SCAN with spin–orbit coupling", "program": "dft", "known_error": "In our tests on 11 semiconductors with no atom heavier than tellurium, r²SCAN's split-off energies were typically 5% under the measured ones (in Carrier and Wei, arXiv:cond-mat/0403409), while its gaps are usually too narrow, and its spin splittings have had only one test against measurement (Sakano et al., arXiv:1205.3005)."}, "notes": ["The bands, and so the gap, were made self-consistent with spin–orbit coupling, with no atom moved.", "Coordinates of k are in the reciprocal axes of the conventional cell.", "The remaining notes are on the crystal's structure and ground state.", "In a crystal of molecules, the gap in r²SCAN+rVV10 was typically 35 to 45% narrower than by G₀W₀ in our tests."], "structure": {"cell": {"a": 12.38, "b": 11.787, "c": 9.322, "beta": 102.89}, "sites": [["C", "4a", 0, 0.0094, 0], ["C", "4a", 0.0271, 0.3974, 0.4625], ["C", "4a", 0.1023, 0.2679, 0.8343], ["C", "4a", 0.1361, 0.4035, 0.5182], ["C", "4a", 0.142, 0.3121, 0.9717], ["C", "4a", 0.1746, 0.1865, 0.7952], ["C", "4a", 0.2108, 0.4098, 0.4183], ["C", "4a", 0.2679, 0.1704, 0.9046], ["C", "4a", 0.3165, 0.0334, 0.3958], ["C", "4a", 0.3592, 0.089, 0.9066], ["C", "4a", 0.3951, 0.4468, 0.4013], ["C", "4a", 0.4444, 0.2276, 0.743], ["C", "4a", 0.4491, 0.1117, 0.8151], ["H", "4a", 0.0197, 0.2598, 0.2029], ["H", "4a", 0.0349, 0.071, 0.0852], ["H", "4a", 0.0244, 0.2931, 0.7635], ["H", "4a", 0.0616, -0.0069, 0.935], ["H", "4a", 0.1059, 0.3747, 0.0309], ["H", "4a", 0.1588, 0.1417, 0.6914], ["H", "4a", 0.1682, 0.4157, 0.635], ["H", "4a", 0.3602, 0.5063, 0.3132], ["H", "4a", 0.3729, 0.2341, 0.6508], ["H", "4a", 0.408, 0.3658, 0.3506], ["H", "4a", 0.4382, 0.295, 0.8212], ["H", "4a", 0.4578, 0.0441, 0.7385], ["H", "4a", 0.4838, 0.4304, 0.0529], ["O", "4a", 0.1843, 0.4014, 0.2845], ["O", "4a", 0.3155, 0.43, 0.4919], ["O", "4a", 0.446, 0.0956, 0.0422], ["S", "4a", 0.2676, 0.256, 0.0539], ["F", "4a", 0.2401, 0.0504, 0.2717], ["F", "4a", 0.2704, 0.0586, 0.5097], ["F", "4a", 0.3986, 0.1086, 0.399]], "relaxed_in": "r²SCAN+rVV10", "starting_structure": "a measured one from the Crystallography Open Database"}, "values": {"r²SCAN_gap_without_the_coupling_eV": 4.05, "r²SCAN_gap_with_the_coupling_eV": 4.05, "valence_top_at": "zone-boundary point k = (0, 0, 0.5)", "conduction_bottom_at": "zone-boundary point k = (1, 0, 0)", "valence_spin_splitting_meV": 0, "conduction_spin_splitting_meV": 0, "conduction_spin_splitting_coefficient_α_eV_Å": "under 0.05"}, "ground_state": {"method": "r²SCAN+rVV10", "program": "dft", "energy_above_hull_meV_per_atom": 268, "magnetic_order": "none"}, "notes_on_the_results": {"notes": ["Without the coupling, neither edge is a threefold level that lies clear of the other bands, so no split-off energy is given.", "Spins at the valence edge: the band's two branches lie within 1 meV of each other. At the zone-boundary point k = (0, 0, 0.5) the level is fourfold, or nearly, so no one linear coefficient describes it.", "Spins at the conduction edge: the band's two branches lie within 1 meV of each other. Near the zone-boundary point k = (1, 0, 0) they have no splitting that is linear in k, or one with a coefficient under 0.05 eV Å."]}, "run_times": {"this_property": ["r²SCAN single point, 2 runs (66 atoms): 22 s (18 k-points) and 27 s (60 k-points) on 16 vCPUs (Intel Xeon).", "r²SCAN single point with band energies, 2 runs (66 atoms, 18 k-points): 52 s (bands at 58 k-points) and 53 s (bands at 36 k-points) on 16 vCPUs (Intel Xeon).", "r²SCAN+SOC single point with band energies (66 atoms, 18 k-points, with a search for the band edges over many further k-points): 3.8 min on 16 vCPUs (Intel Xeon).", "Together these used 1.7 vCPU-hours."]}}